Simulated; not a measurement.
{"formula": "CaNi2O4", "space_group": "I4_1/amd", "property": "relaxed structure and formation energy", "method": {"name": "r²SCAN+U (U = 2.4 eV on Ni)", "program": "dft", "known_error": "On oxides and halides with a U in our tests, it missed measured formation enthalpies by 0.03 eV per atom and volumes by 1% on average. Its competing phases and elements may have used any of our builds. Put on one zero, their energies agreed within 0.13 meV per atom in nine of ten, but about one magnetic run in fifty ended in another state."}, "notes": ["A learned potential took the relaxation's first steps, and DFT finished it. No distortion of lower symmetry was looked for, except any that an order of spins or orbitals brings, so the crystal may be unstable against one.", "The hull is built from a list of measured and predicted phases of these elements, in the same method. Most of those were relaxed by a learned potential and then loosely by DFT, which in a few left the potential's cell as it was.", "The energies of the metals with a U, and of O₂, F₂ and Cl₂, each have a shift that is fitted to measured formation enthalpies.", "The formation energy is relative to fcc Ca, Ni's fitted energy and O₂'s fitted energy.", "In our tests on oxides, the gap in r²SCAN with a U missed measured ones by 0.5 eV on average, and was about as often too wide as too narrow.", "r²SCAN+U can choose the wrong magnetic order, or give one to a crystal that really has none.", "With a U, an order of the d orbitals can distort a crystal far more than it really does."], "caution": "Some of these results are doubtful; see the notes after them.", "structure": {"origin_choice": 2, "cell": {"a": 5.695, "c": 9.748}, "sites": [["Ca", "4a", 0, 0.75, 0.125], ["Ni", "8d", 0, 0, 0.5], ["O", "16h", 0, 0.0327, 0.2747]], "relaxed_in": "r²SCAN+U (U = 2.4 eV on Ni)", "before_relaxation": {"source": "a calculated one from the Materials Project", "space_group": "Fd-3m", "origin_choice": 2, "cell": {"a": 8.728}, "sites": [["Ca", "8a", 0.125, 0.125, 0.125], ["Ni", "16d", 0.5, 0.5, 0.5], ["O", "32e", 0.2697, 0.2697, 0.2697]]}}, "values": {"formation_energy_eV_per_atom": -1.579, "energy_above_hull_meV_per_atom": 99, "band_gap_eV": 0.48, "gap_is_direct": false, "least_direct_gap_eV": 0.89, "density_g_per_cm3": 4.65, "volume_Å3_per_atom": 11.29, "magnetic_order": "ferromagnetic", "kind_of_order_is_decided_in_this_method": true, "net_moment_μB_per_formula_unit": 2.0, "dimensions_of_bonding": 3, "is_polar": false, "nearest_neighbours_Å": {"Ni–O": 1.9, "Ca–O": 2.17}, "neighbours": {"Ca": "4 O at 2.17 Å [CaO₄ tetrahedron, angles 96 to 117°]", "Ni": "6 O (4 at 1.90 and 2 at 2.20 Å) [NiO₆ octahedron, uneven bonds, angles 79 to 101°]", "O": "3 Ni (2 at 1.90 and 1 at 2.20 Å, the nearest two 97° apart) and 1 Ca at 2.17 Å"}, "shortest_distances_of_other_pairs_Å": {"Ni–Ni": 2.85, "Ca–Ni": 3.41, "Ca–Ca": 3.75}, "lowest_mixture_of_other_formulas": [{"formula": "Ni7O8", "space_group": "Fm-3m", "share_of_atoms": 0.536, "formation_energy_eV_per_atom": -1.166, "structure_is_from": "our own calculations"}, {"formula": "CaO2", "space_group": "C2/c", "share_of_atoms": 0.268, "formation_energy_eV_per_atom": -2.259, "structure_is_from": "OQMD"}, {"formula": "Ca3Ni2O6", "space_group": "R-3c", "share_of_atoms": 0.196, "formation_energy_eV_per_atom": -2.285, "structure_is_by_analogy": true}], "energy_above_that_mixture_meV_per_atom": 99}, "notes_on_the_results": {"notes": ["The crystal's relaxation moved far from the starting structure.", "The crystal's relaxation began in space group Fd-3m with 14 atoms in the primitive cell, and didn't keep that symmetry.", "Through its 4 O, Ca shares corners with 12 Ni. Through its 6 O, Ni shares edges with 6 Ni, and corners with 6 Ca.", "Another structure of this formula, one from the Materials Project in space group Pnma, lies 90 meV per atom below the crystal. That structure has a formation energy of −1.669 eV per atom and 9.9 Å³ per atom, and is listed with 28 atoms in its primitive cell. On its own mesh of k-points, that structure's gap is zero in r²SCAN+U (a full calculation may find another magnetic order, and a gap that differs by about 1 eV).", "The gap depends on the magnetic order: on the k-points of the final runs in r²SCAN+U, an order with opposed spins at +3.0 meV per Ni has a gap about 0.4 eV wider than the given order's.", "Occupations of the d shells' natural orbitals, out of 1 for each spin, with U = 2.4 eV on Ni: Ni, majority 1.00 × 3, 0.98, 0.62 and minority 1.00 × 2, 0.99, 0.36, 0.21.", "The electrons with a U may settle in several states, and this is the lowest that a search found in this cell. The orbitals with a U have less symmetry than the starting structure, and the atoms were free to follow.", "The band gap is indirect, from Γ to the zone-boundary point k = (0.5, 0.5, 0.5). Both edges of the gap belong to the majority spin. The least direct gap within one spin lies at a point near k = (0.5, 0.41, 0.46). Here k is in the reciprocal axes of the conventional cell."]}, "run_times": {"relaxation_and_ground_state": ["The learned potential PET-OMat, first guess at the structure, which DFT may not use (14 atoms): 15 s on 4 vCPUs (Intel Xeon).", "r²SCAN+U single point, 25 runs: from 9 s (14 atoms, 6×6×6 k-mesh, light settings) to 47 s (28 atoms, 64 k-points, spin-polarised, light settings) on 4 vCPUs (Intel Xeon), summing to 9.1 min.", "r²SCAN+U single point, 9 runs (spin-polarised): from 8 s (28 atoms, 108 k-points, light settings) to 58 s (28 atoms, 256 k-points) on 16 vCPUs, summing to 3.5 min.", "r²SCAN+U search for the lowest filling of the orbitals, 3 runs (14 atoms, 16 k-points, spin-polarised, light settings): 12 to 19 s each on 4 vCPUs (Intel Xeon), summing to 45 s.", "r²SCAN+U relaxation, 7 runs (spin-polarised): from 9 s (14 atoms, 6×6×6 k-mesh, 5 steps) to 1.9 min (28 atoms, 108 k-points, 14 steps) on 16 vCPUs, summing to 4.9 min.", "r²SCAN+U single point with band energies, 2 runs (14 atoms, 256 k-points, spin-polarised): 13 s (bands at 21 k-points) and 14 s (bands at 91 k-points) on 16 vCPUs.", "r²SCAN+U single point with band energies (14 atoms, 256 k-points, bands at 15 k-points, spin-polarised): 34 s on 4 vCPUs (Intel Xeon).", "Together these used 3.1 vCPU-hours."]}}